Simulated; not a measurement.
{"formula": "Au3Cd", "space_group": "Pm-3m", "property": "orbital make-up of the electronic states", "method": {"name": "r²SCAN, with Löwdin's projections of the states", "program": "our DFT code", "known_error": "In our tests on 61 crystals, our DFT code and VASP agreed within 0.05 eV on a centre and 1 point on a share nine times in ten, but another choice of orbitals often changes a share by 10 to 60% of itself, and typically moves a centre by 0.1 eV, or by 0.3 for an early metal's d and 0.7 for a metal's p."}, "notes": ["Our DFT code projects the states on free atoms' orbitals, made orthogonal by Löwdin's method, and our own script averages over energy, so counts and shares are approximate.", "A shell's centre is the mean energy of the middle 80% of its filled states, over all its element's atoms, and its marks are the means around their 10% and 90% points. Its count includes its share of the bonds, so a formally empty shell has one too.", "In our tests against measurement (in arXiv:1505.05245 and arXiv:2007.11150), r²SCAN put the d states of Zn and Cd 1.6 to 3.2 eV too high.", "Energies are from the Fermi level, and states are counted down to −12 eV, or −17 for Cd 4d. A shell may have gaps between its marks, so its centre is a mean and needn't be a level. Weight in a distant band can pull a mark far out, and the centre too.", "Densities of states are of both spins, and are converged to about 5%, except beside narrow peaks and in dips. Those at the Fermi level are averaged over about 0.1 eV, so beside a steep edge they take in its tail.", "These states are calculated without spin–orbit coupling, which would split Au 5d."], "caution": "Some of these results are doubtful; see the notes after them.", "structure": {"cell": {"a": 4.162}, "sites": [["Au", "3c", 0, 0.5, 0.5], ["Cd", "1a", 0, 0, 0]], "relaxed_in": "r²SCAN", "starting_structure": "a calculated one from the Materials Project"}, "values": {"filled_shells": {"Au 5d": {"electrons_per_atom": 9.8, "centre_eV": -4.6, "lower_mark_eV": -6.3, "upper_mark_eV": -2.9}, "Cd 4d": {"electrons_per_atom": 10.0, "centre_eV": -9.5, "lower_mark_eV": -9.7, "upper_mark_eV": -8.7}}, "states_at_the_fermi_level_per_eV_per_atom": 0.29, "mean_states_per_eV_per_atom_in_ranges_from_the_fermi_level": {"−1.5 to 0 eV": 0.24, "−0.3 to 0 eV": 0.29, "0 to 0.3 eV": 0.29, "0 to 1.5 eV": 0.27}, "shares_at_the_fermi_level_percent": {"Au 5d": 22, "the rest": 77}, "states_at_the_fermi_level_per_eV_per_atom_of_its_element": {"Au 5d": 0.086, "Cd 4d": 0.005}}, "ground_state": {"method": "r²SCAN", "program": "our DFT code", "energy_above_hull_meV_per_atom": 0, "magnetic_order": "none"}, "notes_on_the_results": {"notes": ["Within 1.5 eV of the Fermi level the density of states, per eV and atom and averaged over about 0.1 eV, is highest (0.32) at −0.55 eV. Within 1.5 eV of the Fermi level it is lowest (0.13) at −1.15 eV.", "The rest of the states lies in shells that aren't named, such as most elements' outer s, or in no orbital, as between the atoms. At the Fermi level it is so large that the named shells are a poor description. Most metals' empty p shells aren't projected on, so their neighbours' counts and shares take in part of that weight."]}, "run_times": {"this_property": ["Our DFT code, r²SCAN single point with density of states (4 atoms, 9×9×9 k-mesh, 16×16×16 k-mesh for the density of states): 10 s on 4 vCPUs (AMD EPYC)."]}}